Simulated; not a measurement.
{"formula": "BiS2", "space_group": "C2/m", "property": "point defect", "of": {"defect": "Cl on S's site", "site": ["S", "4i", 0.1565, 0, 0.8409]}, "method": {"name": "r²SCAN+rVV10 supercell at one k-point, searched from several starting structures in PBEsol, corrected for its size, and set against HSE06's band edges", "program": "VASP 6.6.1, with our DFT code for the band edges and the permittivity, and pydefect 0.10.1 for the correction", "known_error": "Twenty donors' levels were 0.15 eV from measured ones on average, but the seven deeper than 0.1 eV were 0.4 off and the worst 1.4; formation energies were 0.5 eV off for Schottky and Frenkel pairs, nearly all in halides, and a like calculation of neutral oxygen vacancies was 0.8 eV off."}, "notes": ["Charges from +1 to −1 were calculated, in a supercell of 48 atoms whose images lie 10.0 Å apart. There, at one mean-value k-point, away from Γ, VASP relaxed 13 defect structures with PBEsol, and then, with r²SCAN+rVV10, the best at each charge that the defect held. A relaxation stops, often at its first step in the second functional, once it is predicted to gain under 4 meV more in the first or 8 meV in the second, and that gain is counted. One that runs out of steps may have up to 50 meV left. The size correction (after Kumagai and Oba) uses a static permittivity of 18 to 112 by axis. Of three sites it is on the one that is lowest at a charge of +1, by 0.88 and 1.04 eV in PBEsol. Its other charges were started only there, and on another site its levels may differ. Of the four sites that S has, only three were calculated.", "Only the nearest neighbours are listed, so longer bonds may be left out.", "The remaining notes are on the crystal's structure and ground state.", "Without spin–orbit coupling, the gap in r²SCAN+rVV10 of a compound of Pb, Bi or Po can be far wider than the real one, as it is in PbTe and Bi₂Te₃.", "With spin–orbit coupling a gap in r²SCAN+rVV10 is usually too narrow, so it needn't be nearer the real one than the gap without."], "structure": {"cell": {"a": 15.835, "b": 4.021, "c": 11.403, "beta": 127.46}, "sites": [["Bi", "4i", 0.1053, 0, 0.3844], ["Bi", "4i", 0.203, 0, 0.1047], ["S", "4i", 0.1565, 0, 0.8409], ["S", "4i", 0.2866, 0, 0.6509], ["S", "4i", 0.4229, 0, 0.4653], ["S", "4i", 0.4642, 0, 0.052]], "relaxed_in": "r²SCAN+rVV10", "starting_structure": "a calculated one from the Materials Project"}, "values": {"host_band_gap_eV": 1.69, "stable_charges": [1, -1], "transition_levels": [{"charges": "+1/-1", "above_valence_band_eV": 1.26, "below_conduction_band_eV": 0.43}], "formation_energy_with_fermi_level_at_valence_band_top_eV": {"+1": -0.34, "0": 1.29, "-1": 2.18}, "formation_energy_with_fermi_level_in_mid_gap_eV": 0.5, "growth_for_these_energies": {"favours_the_defect": "most", "chemical_potentials_from_elements_at_0_K_eV": {"Cl": -1.36, "S": 0.0}, "in_equilibrium_with": ["the phases into which the crystal would decompose, in its place", "elemental S", "solid Bi₂S₃ from the Materials Project", "solid BiSCl from the Materials Project"]}, "capture_of_a_carrier": {"charge_before": -1, "captures": "hole", "zero_phonon_line_eV": 0.89, "relaxation_energy_eV": 0.48, "mean_phonon_energy_meV": 20, "huang_rhys_factor": 23.8, "classical_barrier_to_nonradiative_capture_eV": 0.09, "emission_peak_if_radiative_eV": 0.41, "emission_width_at_300_K_eV": 0.38}}, "ground_state": {"method": "r²SCAN+rVV10", "program": "our DFT code", "energy_above_hull_meV_per_atom": 11, "magnetic_order": "none"}, "notes_on_the_results": {"notes": ["Aligned by the mean electrostatic potential, HSE06's valence-band top lies 0.27 eV below r²SCAN+rVV10's, and its conduction-band bottom 0.13 eV above r²SCAN+rVV10's, whose gap is 1.30 eV with the supercell's settings. These values leave out spin–orbit coupling, which narrows the ground state's gap by 0.40 eV. Unless it is said below, a deep level stays put while those edges move, so its depth changes by that edge's shift.", "The level (+1/−1) takes more than one electron at once (negative U), and there the charge 0 lies 0.37 eV higher.", "At a charge of +1, it has 4 Bi at 2.82 to 3.34 Å and 2 S at 3.38 to 3.42 Å, where S had 4 Bi at 2.63 to 3.29 Å and 2 S at 3.47 Å. At a charge of −1, it has 4 Bi at 2.89 to 3.18 Å and 3 S at 3.44 to 3.48 Å, where S had 4 Bi at 2.63 to 3.29 Å and 3 S at 3.47 to 3.53 Å.", "These energies put the crystal 11 meV per atom above its competing phases of other formulas, which is within the functional's error, so it is taken as level with them, which narrows the chemical potentials' range or fixes them.", "At a charge of −1 the defect can capture a hole from the valence-band top, which frees 0.89 eV. The atoms then move, by 5.5 amu^½ Å in mass-weighted distance, and give 0.48 eV to phonons, so the emission peaks at 0.41 eV. Of that relaxation, 0.03 eV is the correction for the cell's size, mostly for the ions' polarisation beyond it. The motion and its forces are only those within the cell. By the forces that set off that motion, the phonons' mean energy is 20 meV, and so the Huang–Rhys factor is 24. That makes the band 0.23 eV wide at half its height in the cold, and 0.38 eV at 300 K. The two states' parabolas cross 0.09 eV up, which is the classical barrier to capture without light. Any error in HSE06's gap passes into these energies. This capture is at the level (0/−1), 0.89 eV above the valence-band top and 0.81 eV below the conduction-band bottom. That isn't among the levels above, since the state at a charge of 0 misses being stable by 0.37 eV where it comes nearest. In that state, with one unpaired electron and 68% of the atoms' spin on two S, it has 4 Bi at 2.90 to 3.28 Å and 4 S at 3.41 to 3.51 Å, where S had 4 Bi at 2.63 to 3.29 Å and 4 S at 3.47 to 3.53 Å. Stiff modes rule the phonons' mean energy, so the Huang–Rhys factor is a lower bound. In our tests in GaN, this method's emission peaks were 0.15 to 0.9 eV too low.", "At a charge of −1 the extra electrons spread widely from each of the search's usual starting structures that settled in PBEsol, whose conduction band lies too low. So four distorted starting structures were relaxed again at a k-point where that band lies 0.36 eV higher. The lowest structure that kept those electrons localised was relaxed in r²SCAN+rVV10 at the usual k-point, and kept them there too.", "Cl₂ is taken as no richer than at 1000 K and 1 bar, and all else is at 0 K. With the Fermi level less than 0.34 eV above the valence-band top its energy is below zero, so it would form until it had pushed the Fermi level back."]}, "run_times": {"this_property": ["Our DFT code, r²SCAN single point, 2 runs (12 atoms): 6 s (40 k-points) and 11 s (135 k-points) on 4 vCPUs.", "Our DFT code, r²SCAN single point with band energies, 3 runs (12 atoms, 40 k-points): from 6 s (bands at 63 k-points) to 8 s (bands at 87 k-points) on 16 vCPUs (AMD EPYC), summing to 21 s.", "Our DFT code, r²SCAN single point with band energies, 2 runs (12 atoms): 9 s (81 k-points, bands at 4 k-points) and 11 s (40 k-points, bands at 26 k-points) on 4 vCPUs (AMD EPYC).", "Our DFT code, HSE06 single point with band energies (12 atoms, 81 k-points, bands at 8 k-points): 4.2 min on 16 vCPUs (AMD EPYC).", "Our DFT code, r²SCAN DFPT Γ-point phonons, permittivity and Born charges with their ground state (12 atoms, 60 k-points, further k-points of its own for the field's response): 75 s on 16 vCPUs (AMD EPYC).", "Our DFT code, r²SCAN DFPT Γ-point phonons with their ground state (12 atoms, 240 k-points): 70 s on 16 vCPUs (AMD EPYC).", "pydefect, finite-size charge corrections, 17 runs: 2 to 3 s each on 4 vCPUs, summing to 37 s.", "Its runs, timed or not, include those on the perfect crystal, and any on an element, but not those behind its hull of competing phases."]}}